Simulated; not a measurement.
{"formula": "CaMnIn4O8", "space_group": "R3m", "property": "band gap", "method": {"name": "HSE06, without phonons or spin–orbit coupling", "program": "dft", "known_error": "In our tests on eight chalcogenides of divalent manganese, HSE06 missed the measured gap by 0.3 eV on average, and was about 1 eV too narrow in the one oxide."}, "notes": ["Whether the gap is direct is judged in the zone of the magnetic cell, which is twice as large as the crystal's primitive cell and folds its bands.", "HSE06 can hold up moments and open a false gap in a compound that is really a metal, as many with one d electron or a mixed valence are.", "HSE06 with spin–orbit coupling isn't set up here for magnets.", "Spin–orbit coupling, which is left out, may change this gap.", "The remaining notes are on the crystal's structure and ground state.", "r²SCAN+U can choose the wrong magnetic order, or give one to a crystal that really has none."], "caution": "The crystal's structure or ground state is in some doubt; see the notes after the results.", "structure": {"cell": {"a": 6.502, "c": 15.73}, "sites": [["Ca", "3a", 0, 0, 0], ["Mn", "3a", 0, 0, 0.3752], ["In", "3a", 0, 0, 0.7572], ["In", "9b", 0.164, 0.836, 0.2121], ["O", "3a", 0, 0, 0.1397], ["O", "3a", 0, 0, 0.6216], ["O", "9b", 0.1558, 0.8442, 0.4662], ["O", "9b", 0.1845, 0.8155, 0.9555]], "relaxed_in": "r²SCAN+U (U = 1.7 eV on Mn)", "starting_structure": "a calculated one from the Alexandria database"}, "values": {"band_gap_eV": 0.6, "gap_type": "direct", "least_direct_gap_eV": 0.6, "band_gap_with_spin_orbit_eV": null, "sizes_of_the_largest_moments_within_atomic_spheres_μB": {"Mn": 4.24}}, "ground_state": {"method": "r²SCAN+U", "program": "dft", "energy_above_hull_meV_per_atom": 54, "band_gap_eV": 0.0, "magnetic_order": "antiferromagnetic", "kind_of_order_is_decided_in_this_method": false}, "notes_on_the_results": {"notes": ["The structure was relaxed as a metal's, since r²SCAN+U leaves it no gap.", "The remaining notes are on the crystal's structure and ground state.", "The magnetic order is undecided, since the lowest states are too close to rank with confidence.", "The crystal comes out as a metal with its U, which suits insulators: a U favours moments, and an order of charges or orbitals that would open a gap can be missed."]}, "run_times": {"this_property": ["HSE06 single point with band energies, 3 runs (28 atoms, 40 k-points, spin-polarised): from 1.7 min (bands at 7 k-points) to 1.9 min (bands at 5 k-points) on 32 vCPUs (AMD EPYC), summing to 5.4 min.", "PBEsol+U single point, 2 runs (28 atoms, 8 k-points, spin-polarised): 9 to 12 s each on 4 vCPUs (AMD EPYC).", "PBEsol+U search for the lowest filling of the orbitals (28 atoms, 8 k-points, spin-polarised, light settings): 16 s on 4 vCPUs (AMD EPYC).", "Together these used 2.9 vCPU-hours."]}}